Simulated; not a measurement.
{"formula": "Ag2Mo2O7", "space_group": "P-1", "property": "point defect", "of": {"defect": "Ag vacancy", "site": ["Ag", "2i", 0.2061, 0.2135, 0.2255]}, "method": {"name": "HSE06 supercell at one k-point, with the atoms held where r²SCAN left them after a search in PBEsol, and corrected for its size", "program": "VASP 6.6.1, with our DFT code for the band gap and the permittivities, and pydefect 0.10.1 for the correction", "known_error": "This sort of defect wasn't checked systematically, but donors' levels deeper than 0.1 eV were 0.3 eV from measured ones on average, and anion vacancies' 0.5 eV; it binds localised holes less deeply than our study in r²SCAN, by up to 2 eV in the widest gaps."}, "notes": ["In such a compound of Mo, HSE06's gap may be too wide as well as too narrow, and the levels' depths err with it.", "The remaining notes are on the crystal's structure and ground state.", "r²SCAN puts Cu's and Ag's filled d levels too high, so such a compound's gap is typically 0.8 to 1.5 eV too narrow, and can close."], "caution": "Some of these results are doubtful; see the notes after them.", "structure": {"cell": {"a": 6.07, "b": 7.523, "c": 7.672, "alpha": 111.51, "beta": 92.5, "gamma": 113.14}, "sites": [["Ag", "2i", 0.2061, 0.2135, 0.2255], ["Ag", "2i", 0.2266, 0.7286, 0.5428], ["Mo", "2i", 0.2408, 0.7295, 0.0433], ["Mo", "2i", 0.3293, 0.3247, 0.7472], ["O", "2i", 0.075, 0.3789, 0.8928], ["O", "2i", 0.1388, 0.7502, 0.8383], ["O", "2i", 0.1669, 0.0537, 0.6667], ["O", "2i", 0.2501, 0.3902, 0.5647], ["O", "2i", 0.3571, 0.6409, 0.2682], ["O", "2i", 0.374, 0.9904, 0.2174], ["O", "2i", 0.4955, 0.3347, 0.0329]], "relaxed_in": "r²SCAN", "starting_structure": "a measured one from the Crystallography Open Database"}, "values": {"host_band_gap_eV": 3.08, "stable_charges": [0, -1], "further_charges_may_be_stable": true, "transition_levels": [{"charges": "0/-1", "above_valence_band_eV": null, "below_conduction_band_eV": null}]}, "ground_state": {"method": "r²SCAN", "program": "our DFT code", "energy_above_hull_meV_per_atom": 0, "magnetic_order": "none"}, "notes_on_the_results": {"notes": ["Charges from +1 to −1 were calculated, in a supercell of 88 atoms whose images lie 10.0 Å apart. There, at one mean-value k-point, away from Γ, VASP relaxed ten defect structures with PBEsol, and then, with r²SCAN, the best at each charge that the defect held. A relaxation stops, often at its first step in the second functional, once it is predicted to gain under 4 meV more in the first or 8 meV in the second, and that gain is counted. One that runs out of steps may have up to 50 meV left. The size correction (after Kumagai and Oba) uses a static permittivity of 10 to 24 by axis. Of two sites it is on the one that is lowest at a charge of −1, by 0.14 eV in PBEsol. Its other charges were started only there, and on another site its levels may differ.", "VASP then ran HSE06 on two of the defect's structures and on the perfect cell, with the atoms held. Those are the states that were stable in r²SCAN or might become so, and the hybrid hasn't tested any other charge. The valence-band top is the perfect cell's highest level, moved by r²SCAN's step from its k-point to the true top, and the gap of 3.1 eV is HSE06's by our DFT code.", "As the Fermi level rises through the gap, the defect's charge goes from 0 to −1. (0/−1) isn't settled: at a charge of 0, the study in r²SCAN, with self-interaction taken out, traps its hole, and the hybrid binds it less than that study does, and by under 0.6 eV if at all, on a structure from that study. It isn't known whether the defect can turn positive.", "Counting from the valence-band top, the study from r²SCAN's energies, in the same gap, has (0/−1) at 0.56 eV. That study's energy at a charge of 0 isn't plain r²SCAN's, whose self-interaction tends to spread a carrier. The trapped hole's energy is taken from its orbital, as calculated in the same structure without that carrier.", "At a charge of −1, its 5 nearest O (at first 2.27 to 2.77 Å away) move about 0.05 Å outwards.", "With self-interaction taken out, the study in r²SCAN traps a hole 0.56 eV from the valence-band top, at a charge of 0. Methods can differ by half an eV or more on such a carrier, even on one structure.", "These further numbers aren't settled. A state at a charge of 0 isn't counted, since a carrier is bound less than in r²SCAN with its self-interaction taken out. If it is counted, then by HSE06's own states, at 0 and −1, (0/−1) lies 0.30 eV above the valence-band top.", "No starting structure put a second hole into the first one's distortion, so a state with two may lie lower than any here, which would deepen its level or add one.", "Another form of this crystal is 2 meV per atom lower, so this one may be unstable to a distortion that this supercell can't hold."]}, "run_times": {"this_property": ["Our DFT code, r²SCAN single point (22 atoms, 36 k-points): 15 s on 4 vCPUs (AMD EPYC).", "Our DFT code, HSE06 single point with band energies (22 atoms, 36 k-points, bands at 2 k-points): 2.8 min on 16 vCPUs (AMD EPYC).", "Our DFT code, r²SCAN single point with band energies (22 atoms, 64 k-points, bands at 4 k-points): 10 s on 16 vCPUs (AMD EPYC).", "Our DFT code, r²SCAN DFPT Γ-point phonons, permittivity and Born charges with their ground state (22 atoms, 64 k-points, further k-points of its own for the field's response): 92 s on 16 vCPUs (AMD EPYC).", "pydefect, finite-size charge corrections, 15 runs: 2 to 6 s each on 4 vCPUs (AMD EPYC), summing to 48 s.", "Its runs, timed or not, include those on the perfect crystal, and the semilocal search for the defect's structures."]}}